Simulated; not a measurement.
{"formula": "BiTi8O7", "space_group": "Cmmm", "property": "core-level shift in X-ray photoemission", "of": {"line": "Ti 2p", "reference": "titanium, in space group 194"}, "method": {"name": "r²SCAN without spin–orbit coupling, with a core electron lifted to the Fermi level on one atom in a supercell of 48 atoms, and the valence electrons relaxed (ΔSCF). Our own script subtracts the reference crystal's result", "program": "VASP 6.6.1", "known_error": "Our only tests on magnets were ten lines of Fe, Co, Ni, NiO, Co₃Sn₂S₂, CuBi₂O₄ and VN (to which r²SCAN gives moments), of which divalent Cu's lay 1.5 eV below the measured one, and the others from 0.7 below to 0.4 above, while in ionic oxides without moments most lines were about 1 eV too high."}, "notes": ["The sites of Ti are numbered as the structure lists them, and a value without a site is the mean over its atoms.", "A positive shift is a higher binding energy than the reference's. The initial-state part is from the level's depth in the ground state, and the screening part is positive where the hole is screened less well than in the reference. Satellites, vibrations and surfaces are left out.", "The level's depth is from the crystal's own cell, and the screening part from two runs of the supercell with the same settings, with the hole and without. There the hole's atom is a species of its own, and the others may have softer PAW files.", "The reference was calculated at its measured structure.", "The remaining notes are on the crystal's structure and ground state.", "Without a U, r²SCAN can turn an insulating oxide or halide with moments into a metal."], "caution": "Some of these results are doubtful; see the notes after them.", "structure": {"cell": {"a": 7.791, "b": 16.872, "c": 3.02}, "sites": [["Bi", "2a", 0, 0, 0], ["Ti", "4h", 0.328, 0, 0.5], ["Ti", "4j", 0, 0.2957, 0.5], ["Ti", "8p", 0.1841, 0.1713, 0], ["O", "2b", 0.5, 0, 0], ["O", "4j", 0, 0.1778, 0.5], ["O", "8q", 0.1777, 0.3795, 0.5]], "relaxed_in": "r²SCAN", "starting_structure": "a calculated one from the Materials Project"}, "values": {"binding_energy_from_the_fermi_level_eV": 454.66, "binding_energy_shift_eV": 0.86, "initial_state_part_eV": 0.98, "screening_part_eV": -0.12, "binding_energy_from_the_fermi_level_by_site_eV": {"Ti1": 454.77, "Ti2": 454.48, "Ti3": 454.7}, "binding_energy_shift_by_site_eV": {"Ti1": 0.97, "Ti2": 0.68, "Ti3": 0.9}, "initial_state_part_by_site_eV": {"Ti1": 1.23, "Ti2": 0.66, "Ti3": 1.02}, "screening_part_by_site_eV": {"Ti1": -0.26, "Ti2": 0.02, "Ti3": -0.12}, "counted_from": "the Fermi level", "reference_counted_from": "the Fermi level"}, "ground_state": {"method": "r²SCAN", "program": "our DFT code", "energy_above_hull_meV_per_atom": 29, "magnetic_order": "ferromagnetic", "kind_of_order_is_decided_in_this_method": false}, "notes_on_the_results": {"notes": ["The spins were started in the crystal's ferromagnetic order. The reference, titanium, is calculated with no moments allowed, so any shift includes what the moments themselves do. With the hole, the moments of other atoms changed markedly, which they may have no time to do in photoemission, so the energy may be too low.", "A magnetic oxide or halide that has no gap here may be a false metal, whose orbitals can rearrange throughout the supercell once the hole lowers the symmetry, and so make the hole too cheap. A cell of 16 atoms gives the same cost within 0.1 eV, which shows no sign of such a rearrangement. It doesn't tell whether the real crystal has a gap.", "The remaining notes are on the crystal's structure and ground state.", "The magnetic order is undecided, since the lowest states are too close to rank with confidence. DFT often gives a metal weak moments that the real one lacks, so this one's may not be real."]}, "run_times": {"this_property": ["VASP, r²SCAN ground state with its core levels, 2 runs: 37 s (2 atoms, 6,776 k-points) and 19 min (16 atoms, 432 k-points, spin-polarised) on 16 vCPUs (AMD EPYC).", "VASP, r²SCAN ΔSCF core-level binding energy from a ground state and a core-hole run, 7 runs: from 3.5 min (16 atoms, 112 k-points, spin-polarised) to 34 min (48 atoms, 48 k-points, spin-polarised) on 16 vCPUs, summing to 1.9 h.", "Together these used 36 vCPU-hours.", "Its runs, timed or not, include those on its reference."]}}